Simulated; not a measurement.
{"formula": "Mg3Ga8Al3", "space_group": "Immm", "property": "plasma frequency and Fermi velocity", "method": {"name": "r²SCAN", "program": "The DFT code and BoltzTraP2 26.3.1", "known_error": "In our tests on 28 metals, its plasma frequencies missed the measured ones by 13% in the median and were mostly too high, most of all in the magnets Fe and FeSn, at 1.7 and 2.6 times the measured."}, "notes": ["BoltzTraP2 interpolated the bands from 6538 irreducible k-points. The sums over the Fermi surface are at 300 K, without spin–orbit coupling. The plasma frequency is Drude's, unscreened. All electrons are taken to have one mean free path λ, which isn't calculated. Correlations that make electrons heavier are left out."], "values": {"plasma_frequency_eV": 6.68, "rms_fermi_velocity_1e5_m_per_s": 9.44, "resistivity_times_mean_free_path_1e-16_ohm_m2": 11.2, "lowest_plasma_frequency_eV": 6.31, "highest_plasma_frequency_eV": 7.06, "resistivity_times_mean_free_path_along_best_axis_1e-16_ohm_m2": 10.2, "resistivity_times_mean_free_path_along_worst_axis_1e-16_ohm_m2": 12.4}, "structure": {"cell": {"a": 4.103, "b": 10.208, "c": 12.085}, "sites": [["Mg", "2a", 0, 0, 0], ["Mg", "4i", 0, 0, 0.2982], ["Ga", "8l", 0, 0.2942, 0.1471], ["Ga", "8l", 0, 0.3759, 0.3515], ["Al", "2d", 0.5, 0, 0.5], ["Al", "4h", 0, 0.1827, 0.5]], "relaxed_in": "r²SCAN", "starting_structure": "a calculated one from the Alexandria database"}, "ground_state": {"method": "r²SCAN", "program": "dft", "energy_above_hull_meV_per_atom": 68, "magnetic_order": "none"}, "notes_on_the_results": {"notes": ["The plasma frequency is 7.06 eV along a, 6.66 along b and 6.31 along c, with a root mean square of 6.68. On their own k-mesh, these sums have 0.35 states per eV and atom at the Fermi level.", "The resistivity times λ is 10.2 × 10⁻¹⁶ Ω m² along a, 11.1 along b and 12.4 along c, with a harmonic mean of 11.2."]}, "run_times": {"this_property": ["r²SCAN single point with band energies, 15 runs (14 atoms, 192 k-points): from 12 s (bands at 60 k-points) to 55 s (bands at 1,634 k-points) on 16 vCPUs, summing to 7.3 min.", "BoltzTraP2, band interpolation and Boltzmann transport, 5 runs (14 atoms): from 9 s (9 bands, 60 irreducible k-points) to 51 s (9 bands, 2,392 irreducible k-points) on 4 vCPUs (AMD EPYC), summing to 1.8 min.", "BoltzTraP2, band interpolation and Boltzmann transport (14 atoms, 9 bands, 6,538 irreducible k-points): 2.6 min on 32 vCPUs (AMD EPYC).", "Together these used 3.4 vCPU-hours."]}}